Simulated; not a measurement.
{"formula": "Cs4Pd(PO4)2", "space_group": "P-1", "property": "orbital make-up of the electronic states", "method": {"name": "r²SCAN, with Löwdin's projections of the states", "program": "our DFT code", "known_error": "In our tests on 61 crystals, our DFT code and VASP agreed within 0.05 eV on a centre and 1 point on a share nine times in ten, but another choice of orbitals often changes a share by 10 to 60% of itself, and typically moves a centre by 0.1 eV, or by 0.3 for an early metal's d and 0.7 for a metal's p."}, "notes": ["Our DFT code projects the states on free atoms' orbitals, made orthogonal by Löwdin's method, and our own script averages over energy, so counts and shares are approximate.", "A shell's centre is the mean energy of the middle 80% of its filled states, over all its element's atoms, and its marks are the means around their 10% and 90% points. Its count includes its share of the bonds, so a formally empty shell has one too.", "What a shell has below the lowest energy that is counted, as in the 2s bands of N, O and F, is left out, so its count can be short.", "Energies are from the valence-band top, and states are counted down to −12 eV, or −17 for Cs 5p. A shell may have gaps between its marks, so its centre is a mean and needn't be a level. Weight in a distant band can pull a mark far out, and the centre too.", "The shares of the highest filled and the lowest empty state are means over any states that are degenerate with them. Those within 0.3 eV can differ, since a flatter band nearby can outweigh that state.", "The rest of the states lies in shells that aren't named, such as most elements' outer s, or in no orbital, as between the atoms. Most metals' empty p shells aren't projected on, so their neighbours' counts and shares take in part of that weight.", "The empty d shell of Cs isn't projected on, so the other atoms' shares take in part of that weight.", "These states are calculated without spin–orbit coupling, which would split Cs 5p.", "The remaining notes are on the crystal's structure and ground state.", "In our tests on compounds of Rh, Ir, Pd, Pt or Au with oxygen or a halogen, the gap in r²SCAN was typically 30 to 50% narrower than HSE06's, which may itself be too wide."], "caution": "The crystal's structure or ground state is in some doubt; see the notes after the results.", "structure": {"cell": {"a": 6.305, "b": 7.205, "c": 7.717, "alpha": 81.78, "beta": 71.82, "gamma": 72.71}, "sites": [["Cs", "2i", 0.2912, 0.7745, 0.5095], ["Cs", "2i", 0.3266, 0.3004, 0.1111], ["Pd", "1a", 0, 0, 0], ["P", "2i", 0.1367, 0.2467, 0.722], ["O", "2i", 0.1172, 0.7636, 0.161], ["O", "2i", 0.1791, 0.2173, 0.5223], ["O", "2i", 0.1897, 0.4284, 0.7545], ["O", "2i", 0.2832, 0.0602, 0.813]], "relaxed_in": "r²SCAN", "starting_structure": "a calculated one from the Open Quantum Materials Database"}, "values": {"filled_shells": {"Cs 5p": {"electrons_per_atom": 5.9, "centre_eV": -7.28, "lower_mark_eV": -7.8, "upper_mark_eV": -6.3}, "Pd 4d": {"electrons_per_atom": 8.6, "centre_eV": -1.57, "lower_mark_eV": -5.0, "upper_mark_eV": -0.1}, "P 3p": {"electrons_per_atom": 1.1, "centre_eV": -5.14, "lower_mark_eV": -6.9, "upper_mark_eV": -2.5}, "O 2p": {"electrons_per_atom": 5.1, "centre_eV": -3.06, "lower_mark_eV": -6.4, "upper_mark_eV": -0.8}}, "shares_within_0.3_eV_of_the_valence_band_top_percent": {"O 2p": 51, "Pd 4d": 47, "the rest": 2}, "shares_within_0.3_eV_of_the_conduction_band_bottom_percent": {"Pd 4d": 50, "O 2p": 41, "P 3p": 2, "the rest": 8}, "shares_of_the_highest_filled_state_percent": {"O 2p": 54, "Pd 4d": 44, "the rest": 2}, "shares_of_the_lowest_empty_state_percent": {"Pd 4d": 50, "O 2p": 40, "P 3p": 2, "the rest": 8}}, "ground_state": {"method": "r²SCAN", "program": "our DFT code", "energy_above_hull_meV_per_atom": 0, "magnetic_order": "none"}, "notes_on_the_results": {"notes": ["The highest energy at which Cs 5p holds most of the states is −6.67 eV, and the next band begins 0.40 eV above that.", "The remaining notes are on the crystal's structure and ground state.", "The crystal's relaxation moved far from the starting structure."]}, "run_times": {"this_property": ["Our DFT code, r²SCAN single point with density of states (15 atoms, 80 k-points, 640-point k-mesh for the density of states): 52 s on 16 vCPUs (AMD EPYC)."]}}